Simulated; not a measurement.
{"formula": "AuInSn", "space_group": "P-1", "property": "optical response and colour of a metal", "method": {"name": "r²SCAN", "program": "dft", "known_error": "In our tests on 21 metals, its reflectance near 633 nm missed the measured one by 4 percentage points in the median, but by 19 to 28 in copper, TiN and AuAl₂, and in an earlier test by 38 in VN."}, "notes": ["The spectrum is that of independent particles, without local fields or spin–orbit coupling. The free electrons' damping isn't calculated, but taken as 0.1 eV. The transitions between bands are smeared by 0.1 eV, and their lifetimes, which would smooth peaks and dips, are left out.", "A reflectance is a flat surface's at normal incidence, and the colour is that of its mirror reflection in daylight. They and ε are means over polarisations. The film is free-standing and has that mean ε, and the sunlight is AM1.5G. The sphere is far smaller than the wavelength, and a value for a range is a mean over photon energy.", "r²SCAN puts the filled d bands of Au too high, so any transitions from them begin too low, in a true metal by some tenths of an eV.", "The lowest plasmon is taken as the first energy at which ε₁ rises through zero with an ε₂ under 2, or under 5 if that zero is sharp. The strongest peak of energy loss can lie far higher. Over 8 eV ε₁ often grazes zero, so the plasmon can be many eV wide, and another zero could have counted. Its energy hasn't been tested against measurement.", "The remaining notes are on the crystal's structure and ground state.", "r²SCAN puts grey tin, the reference for Sn, about 0.1 eV per atom too far below white tin, the metal (against the real difference in Mehl et al., arXiv:2010.07168). So a metal's formation energy can be about 0.1 eV too high for each Sn atom, as our fit to measured intermetallics also finds, with a wide scatter. That changes its energy above the hull only where elemental Sn is a competing phase."], "caution": "The crystal's structure or ground state is in some doubt; see the notes after the results.", "structure": {"cell": {"a": 4.362, "b": 5.325, "c": 7.022, "alpha": 78.22, "beta": 72.57, "gamma": 67.37}, "sites": [["Au", "2i", 0.1513, 0.3824, 0.3126], ["In", "2i", 0.4061, 0.7998, 0.3843], ["Sn", "2i", 0.1777, 0.7242, 0.9325]], "relaxed_in": "r²SCAN", "starting_structure": "a calculated one from the Alexandria database"}, "values": {"unscreened_plasma_energy_of_free_electrons_eV": 5.96, "least_unscreened_plasma_energy_over_polarisations_eV": 4.96, "polarisation_of_plasmon_and_onset": "in the direction in which the crystal conducts best", "lowest_plasmon_eV": 12.38, "interband_onset_eV": null, "reflectance_percent": {"450 nm": 73, "550 nm": 72, "633 nm": 72, "650 nm": 72}, "permittivity_at_633_nm": {"ε1": -18, "ε2": 31}, "interband_ε2": {"0.5 eV": 61, "0.75 eV": 60, "1 eV": 65, "1.25 eV": 53, "1.5 eV": 39, "2 eV": 29, "3 eV": 13, "5 eV": 3.6}, "plasmonic_quality_−ε1/ε2_at_633_nm": 0.59, "colour_CIELAB": {"L*": 88, "a*": 1, "b*": 0, "C*": 1}, "sunlight_absorbed_by_an_opaque_piece_percent": 27, "daylight_through_a_10_nm_film_percent": 14, "width_of_hyperbolic_range_eV": 0.0, "absorption_of_a_small_sphere_in_water_um2_per_um3": {"400 to 700 nm": 9.1, "700 to 1350 nm": 2.9}, "mean_interband_ε2_from_800_to_2500_nm": 56}, "ground_state": {"method": "r²SCAN", "program": "dft", "energy_above_hull_meV_per_atom": 85, "magnetic_order": "none"}, "notes_on_the_results": {"notes": ["The free electrons' plasma energy is 5.96 eV (6.6 at 47° from a, 6.2 at 25° from b and 5.0 nearly perpendicular to the ab plane). The plasmon is given for light polarised in the direction in which the crystal conducts best. With the transitions between bands, the lowest plasmon lies at 12.38 eV, where that polarisation's ε₁ rises through zero and ε₂, with the free electrons' part, is 0.76.", "For light polarised in the direction in which the crystal conducts best, the ε₂ of the transitions between bands is already over 1 at 0.3 eV, the lowest energy that is looked at, so no onset is given. A clear window, in which it stays under 1 just above the plasmon, is looked for only where the plasmon lies under 5 eV.", "At 633 nm, by axis, ε is −31 + 28i nearly perpendicular to the ac plane, −14 + 32i at 12° from a and −9.2 + 33i at 7° from c. Depending on the polarisation, the reflectance runs from 68 to 80%, a contrast of 12 points.", "The absorption of a small sphere of it in water has no strong, clear peak between 0.5 and 5 eV, but rises to 147 μm² per μm³ by 5 eV. The sphere's plasmon needs ε₁ near −3.5 and a small ε₂.", "From 0.75 eV to 1.08 eV, ε₁ is negative for one polarisation and positive for another. But to count as hyperbolic it has to be larger in size than ε₂ in both, and no such range is 0.05 eV wide. Within that stretch it comes nearest at 0.88 eV, where ε is −28 + 62i nearly perpendicular to the bc plane and 4.5 + 59i nearly perpendicular to the ab plane.", "The remaining notes are on the crystal's structure and ground state.", "Started from a learned potential's guess instead, DFT relaxes the crystal into another form, with space group P-1 and 25.35 Å³ per atom, which is 37 meV per atom lower.", "Another structure of this formula, one from Alexandria in space group P4_2/mmc, lies 66 meV per atom below the crystal."]}, "run_times": {"this_property": ["r²SCAN single point with independent-particle optics (6 atoms, 420 k-points, 210-point k-mesh for the optics, 89 bands, k·p interpolation between the k-points): 50 s on 16 vCPUs (Intel Xeon)."]}}